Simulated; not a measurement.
{"formula": "Ba3CaSn2O9", "space_group": "P-3m1", "property": "Bader charges", "method": {"name": "r²SCAN, with Bader's analysis of the density", "program": "our DFT code", "known_error": "In our tests on over 100 crystals, our DFT code's and VASP's mean charges of an element differed by 0.01 e in the median, and by about 0.3 e at most, in perchlorates, where our DFT code's match a calculation with all the electrons."}, "notes": ["Sites are numbered by element in the order of the structure's list, and are given only where an element's atoms differ by 0.05 e or more.", "A Bader charge is not an oxidation state: in a salt it's usually smaller, and in an alloy it also counts how the atoms share the space.", "Our own script averages the atoms' charges, and gives any maximum of the density on a bond between two like atoms of a non-metal or metalloid to those atoms.", "Electrons between the atoms, as in an electride, count as an atom's unless the density has a maximum there.", "The values leave out spin–orbit coupling.", "The remaining notes are on the crystal's structure and ground state.", "r²SCAN can give a metal moments that are too large, or that the real one lacks, and can choose the wrong order."], "caution": "The crystal's structure or ground state is in some doubt; see the notes after the results.", "values": {"mean_charges_e": {"Ba": 1.6, "Ca": 1.55, "Sn": 2.57, "O": -1.28}, "charges_of_unlike_sites_e": {"O1": -1.36, "O2": -1.23}, "mean_basin_volumes_Å3": {"Ba": 23.3, "Ca": 10.6, "Sn": 9.5, "O": 14.3}}, "structure": {"cell": {"a": 5.927, "c": 7.493}, "sites": [["Ba", "1a", 0, 0, 0], ["Ba", "2d", "1/3", "2/3", 0.3359], ["Ca", "1b", 0, 0, 0.5], ["Sn", "2d", "1/3", "2/3", 0.8449], ["O", "3e", 0.5, 0, 0], ["O", "6i", 0.1749, 0.8251, 0.6812]], "relaxed_in": "r²SCAN", "starting_structure": "a calculated one from the Alexandria database"}, "ground_state": {"method": "r²SCAN", "program": "our DFT code", "energy_above_hull_meV_per_atom": 115, "magnetic_order": "ferromagnetic", "kind_of_order_is_decided_in_this_method": false}, "notes_on_the_results": {"notes": ["The remaining notes are on the crystal's structure and ground state.", "The magnetic order is undecided, since the lowest states are too close to rank with confidence.", "The ground state's Fermi level lies about 0.3 eV below a gap of about 3.3 eV, with 2 holes between them for every 15 atoms. The crystal's carriers and moments are those of holes in its anions' p bands. A functional without exact exchange spreads such holes too far, and so can a hybrid on the same symmetric structure. A real crystal would probably trap them, on single anions or in bonds between two, and not be a magnetic metal."]}, "run_times": {"this_property": ["Our DFT code, r²SCAN single point with Bader charges (15 atoms, 486 k-points, spin-polarised): 25 s on 16 vCPUs (AMD EPYC)."]}}